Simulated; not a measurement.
{"formula": "RbCaBrCl2", "space_group": "P4mm", "property": "relaxed structure and formation energy", "method": {"name": "r²SCAN+rVV10", "program": "dft"}, "notes": ["A learned potential took the relaxation's first steps, and DFT finished it. No distortion of lower symmetry was looked for, except any that an order of spins or orbitals brings, so the crystal may be unstable against one.", "The hull is built from a list of measured and predicted phases of these elements, in the same method. Most of those were relaxed by a learned potential and then loosely by DFT, which in a few left the potential's cell as it was.", "The formation energy is relative to bcc Rb, fcc Ca, solid Br₂ and Cl₂ molecules.", "Our list of phases has no other structure of this formula, so none was compared.", "The gap of a halide in r²SCAN+rVV10 is typically 25 to 35% too narrow, by our tests."], "structure": {"cell": {"a": 5.326, "c": 5.692}, "sites": [["Rb", "1a", 0, 0, 0], ["Ca", "1b", 0.5, 0.5, 0.44], ["Br", "1b", 0.5, 0.5, 0.9363], ["Cl", "2c", 0.5, 0, 0.4207]], "relaxed_in": "r²SCAN+rVV10", "before_relaxation": {"source": "a calculated one, made by putting other elements into a structure from the Materials Project or the Crystallography Open Database and relaxing it with the learned potential PET-OMat", "space_group": "P4mm", "cell": {"a": 5.423, "c": 5.809}, "sites": [["Rb", "1a", 0, 0, 0], ["Ca", "1b", 0.5, 0.5, 0.4177], ["Br", "1b", 0.5, 0.5, 0.9129], ["Cl", "2c", 0.5, 0, 0.3945]]}}, "values": {"formation_energy_eV_per_atom": -2.475, "energy_above_hull_meV_per_atom": 28, "cohesive_energy_eV_per_atom": 3.91, "band_gap_eV": 5.32, "gap_is_direct": false, "least_direct_gap_eV": 5.55, "density_g_per_cm3": 2.84, "volume_Å3_per_atom": 32.29, "magnetic_order": "none", "dimensions_of_bonding": 3, "is_polar": true, "nearest_neighbours_Å": {"Ca–Cl": 2.67, "Ca–Br": 2.82, "Rb–Cl": 3.58}, "neighbours": {"Rb": "8 Cl (4 at 3.58 and 4 at 4.24 Å) and 4 Br at 3.78 Å [RbCl₈Br₄ cuboctahedron]", "Ca": "4 Cl at 2.67 Å and 2 Br at 2.82 and 2.87 Å [CaCl₄Br₂ octahedron]", "Br": "2 Ca at 2.82 and 2.87 Å (180° apart) and 4 Rb at 3.78 Å", "Cl": "2 Ca at 2.67 Å (175° apart) and 4 Rb (2 at 3.58 and 2 at 4.24 Å)"}, "lowest_mixture_of_other_formulas": [{"formula": "RbCaCl3", "space_group": "Pnma", "share_of_atoms": 0.667, "formation_energy_eV_per_atom": -2.646, "structure_is_from": "Alexandria"}, {"formula": "RbCaBr3", "space_group": "Cmcm", "share_of_atoms": 0.333, "formation_energy_eV_per_atom": -2.219, "structure_is_by_analogy": true}], "energy_above_that_mixture_meV_per_atom": 28}, "notes_on_the_results": {"notes": ["Through its 2 Br and 4 Cl, Ca shares corners with 6 Ca (Ca–Cl/Br–Ca 175 to 180°). That count leaves out Rb.", "No moments survive from a start with parallel spins.", "The band gap is indirect, from A to Γ. The least direct gap lies at Γ."], "on_the_method": {"known_error": "On compounds with a large volume per atom in our tests, it missed measured formation enthalpies by 0.06 eV per atom and volumes by 1.7% on average. Its competing phases and elements may have used any of our builds. Put on one zero, their energies agreed within 0.13 meV per atom in nine of ten, but about one magnetic run in fifty ended in another state."}}, "run_times": {"relaxation_and_ground_state": ["The learned potential PET-MAD, first guess at the structure, which DFT may not use (5 atoms): 9 s on 4 vCPUs (Intel Xeon).", "r²SCAN+rVV10 single point, 2 runs (5 atoms): 6 s (250 k-points) and 9 s (54 k-points, spin-polarised) on 4 vCPUs.", "r²SCAN+rVV10 relaxation (5 atoms, 54 k-points, 6 steps): 8 s on 4 vCPUs (AMD EPYC).", "r²SCAN+rVV10 single point with band energies, 2 runs (5 atoms, 54 k-points): 5 s (bands at 20 k-points) and 7 s (bands at 58 k-points) on 4 vCPUs (AMD EPYC).", "Together these used 2.9 vCPU-minutes."]}}